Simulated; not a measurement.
{"material": "amorphous SiO₂/largely crystalline HfO₂ with an oxide layer of 75% Nb and 25% La", "family": "dipole layers between amorphous silica and largely crystalline hafnia", "design": {"dopant": "Nb", "codopant": "La", "share": 25}, "added_cations_1e14_per_cm2": {"La": 1.81, "Nb": 5.44}, "method": "Learned potentials made this structure. NEP89 quenched the two films, and PET-MAD relaxed them, and then, with every mass set to 25 u, melted the middle of the stack at 5000 K, held it at 3200 K for 4.5 ps, cooled it to 1400 K in 9 ps and then to 100 K, and relaxed it. r²SCAN at 500 eV (PAW, Γ point, dipole correction) then relaxed it for up to 12 steps, towards 0.12 eV/Å. Atoms tagged 0 stayed where the potentials put them, and those tagged 2 moved as one body. The undoped stacks' and crystalline oxides' values were calculated beforehand in the DFT code, with the same PAW files. A threshold shift is the vacuum step of a blank, which is the same stack with a layer of HfO₂, less this stack's.", "check_against_measurements": "This method missed its check: for six elements, differences between mean shifts were 0.32 V off, where 0.25 was allowed and predicting no change gives 0.44. That supports a large change's direction, and not its size. The other quantities are unchecked. No measured shift was compared for Nb.", "limits": "There is no silicon channel, gate metal or fixed charge, and the layer was put at the interface by hand. The potentials have no explicit long-range electrostatics. PET-MAD's energies favour large dipoles more than r²SCAN's do, so it probably exaggerates differences between layers. The slab's free faces can set its gap. The melt's height is fixed by an assumed volume for each oxide, which the added thickness mostly repeats.", "note": "This is one small glass. Its step scatters from glass to glass by 0.6 to 1.2 V, depending on the layer, so only the mean of many is a prediction. A state's shares are as the DFT code divides it among the atoms, and another division would give other shares.", "zero_of_the_shifts": "The blank only adds HfO₂ to HfO₂, which should shift nothing, yet its vacuum step lies 0.26 ± 0.05 V from that of the stack with no layer, for an unknown cause. So the zero of these shifts is unsure by about that much, and those from the blank were mostly more negative than the measured ones. This layer's mean shift is negative from the blank and positive from the stack with no layer, so the calculation doesn't show which way it moves a threshold.", "threshold_shift_of_all_cells_V": {"mean": -0.256, "standard_error": 0.071, "cells": 127, "mean_from_the_stack_with_no_layer": 0.009}, "r2SCAN": {"vacuum_step_hafnia_less_silica_eV": 0.226, "slab_gap_eV": 3.146, "highest_filled_state_shares": {"Si": 0.0, "O": 0.95, "Hf": 0.05, "Nb": 0.0, "La": 0.0}, "lowest_empty_state_shares": {"Si": 0.01, "O": 0.34, "Hf": 0.03, "Nb": 0.62, "La": 0.01}, "threshold_shift_V": -1.187, "largest_force_left_eV_per_angstrom": 0.107, "dopants": {"La": {"effective_coordination_number": 6.6, "oxygen_bond_angstrom": 2.498, "share_of_its_oxygens_on_Si": 0.08, "share_of_its_oxygens_on_Hf": 1.0}, "Nb": {"effective_coordination_number": 4.75, "oxygen_bond_angstrom": 1.917, "share_of_its_oxygens_on_Si": 0.41, "share_of_its_oxygens_on_Hf": 0.52}}, "Si_O_Si_bridges": 40, "oxygens_on_one_Si": 15, "O_O_bonds": 0}, "structure_from_the_learned_potentials": {"cell_angstrom": [10.5, 10.5, 30.0], "elements": "Si O Si O O Si Si O Si O O O O Si O Si O O O O Si O Si O O Si Si Si O O O O Si O O Si O O O Si O O O Si O Si O O O O O O O Si Si O O O O O O O Si Si Si O Si O O Si O O Hf Hf Hf Hf Hf O O O Hf Hf O Hf Hf O O O O O O Hf O O O O O O Hf Hf O Hf O O O O O O Hf O O O Hf O Hf O Hf Hf O O O O O Hf O Hf O O O O O Hf Hf O Hf Hf O O O O O O O O Nb O O O O Nb O Nb La O O O O La Nb O O O O O O O O O Nb Nb", "tags": "11110010100100000000010111100001010100101010001010110011000111111111001122212222211122112112121211111212111212122212112122121212122112212111212211111111111111111111111111", "positions_angstrom": [[6.931, 4.785, 9.309], [3.17, 5.246, 14.502], [1.439, 2.486, 12.889], [4.883, 0.358, 11.392], [0.617, 8.298, 5.97], [5.634, 7.336, 8.651], [8.063, 5.198, 12.06], [6.863, 6.361, 9.101], [7.68, 9.569, 17.572], [8.092, 10.269, 8.047], [0.619, 5.64, 6.106], [4.799, 7.308, 10.072], [3.835, 1.949, 5.48], [0.667, 4.243, 6.936], [4.625, 6.351, 7.825], [8.202, 0.136, 6.452], [4.425, 3.103, 7.722], [7.179, 9.641, 5.64], [0.771, 4.534, 8.535], [8.822, 2.155, 8.681], [4.677, 1.736, 8.56], [5.424, 4.572, 9.95], [8.435, 2.931, 7.314], [0.102, 1.552, 12.716], [7.504, 6.713, 12.118], [4.367, 5.742, 10.467], [4.52, 5.087, 13.581], [1.352, 7.004, 6.566], [7.817, 1.752, 6.329], [5.42, 7.312, 5.479], [9.778, 3.491, 6.614], [10.377, 10.112, 10.621], [3.579, 0.453, 6.123], [0.221, 9.73, 14.665], [2.006, 3.444, 6.504], [3.453, 0.943, 10.969], [9.753, 10.49, 5.972], [1.272, 7.04, 8.2], [2.525, 10.341, 10.098], [5.799, 8.831, 6.045], [6.604, 9.121, 11.836], [2.869, 7.014, 6.018], [1.346, 4.039, 12.339], [7.788, 0.97, 9.095], [6.238, 1.427, 8.884], [0.658, 9.84, 6.468], [7.97, 4.546, 10.561], [2.009, 0.063, 5.913], [0.642, 6.089, 10.724], [0.725, 9.852, 8.077], [4.945, 3.533, 13.55], [8.754, 4.349, 16.927], [3.978, 0.544, 7.701], [3.627, 3.347, 6.326], [0.704, 5.574, 12.296], [7.689, 0.585, 10.644], [5.976, 8.555, 7.638], [4.214, 4.76, 5.727], [7.401, 4.099, 7.837], [9.615, 5.27, 12.666], [8.652, 6.425, 15.346], [3.797, 2.043, 9.86], [7.545, 8.208, 12.774], [1.417, 5.805, 9.33], [6.486, 0.216, 11.713], [9.039, 8.848, 12.698], [1.039, 10.082, 9.617], [1.601, 9.378, 12.596], [4.566, 9.791, 5.562], [4.319, 6.324, 6.222], [2.622, 10.299, 15.826], [2.926, 5.464, 9.781], [6.754, 4.213, 22.99], [9.341, 2.46, 24.088], [4.09, 9.462, 24.081], [8.171, 5.991, 20.434], [9.343, 9.46, 24.086], [8.194, 0.713, 24.514], [5.344, 5.961, 22.505], [2.623, 5.962, 22.7], [1.507, 4.213, 22.992], [5.792, 7.666, 18.874], [6.739, 4.391, 20.921], [8.745, 2.188, 20.522], [9.34, 5.959, 24.087], [5.385, 4.216, 24.464], [4.107, 0.662, 20.402], [7.567, 2.29, 18.787], [0.134, 7.715, 24.454], [1.62, 7.973, 20.925], [10.425, 6.129, 18.247], [1.507, 7.713, 22.984], [4.521, 6.056, 19.309], [8.193, 4.213, 24.516], [9.176, 8.857, 17.739], [0.134, 4.208, 24.462], [6.87, 1.175, 12.948], [5.159, 0.602, 17.571], [1.88, 8.302, 14.462], [10.478, 4.044, 18.269], [4.043, 8.619, 19.15], [6.756, 7.708, 22.986], [9.294, 7.621, 20.457], [2.62, 2.465, 22.704], [1.627, 0.585, 20.897], [10.05, 2.244, 17.231], [6.813, 9.68, 18.94], [0.096, 2.455, 22.506], [2.62, 2.238, 19.966], [7.875, 5.959, 22.694], [2.537, 1.384, 18.027], [5.341, 2.471, 22.505], [6.757, 0.713, 22.986], [2.62, 9.463, 22.693], [5.766, 1.187, 19.421], [5.383, 0.714, 24.453], [8.899, 6.852, 17.232], [2.912, 9.52, 20.46], [8.194, 7.706, 24.514], [7.068, 1.064, 20.935], [7.869, 2.464, 22.699], [2.944, 7.716, 24.511], [1.344, 9.313, 18.918], [4.091, 2.464, 24.09], [7.478, 6.338, 18.533], [1.504, 0.712, 22.986], [3.616, 2.994, 16.196], [2.944, 0.711, 24.512], [4.668, 2.949, 19.447], [0.092, 9.464, 22.5], [5.384, 7.713, 24.457], [4.703, 4.644, 20.57], [8.961, 4.564, 14.789], [2.943, 4.216, 24.521], [4.092, 5.963, 24.09], [10.373, 9.212, 20.392], [5.343, 9.458, 22.498], [0.385, 4.476, 15.037], [9.547, 0.497, 19.986], [5.097, 1.135, 14.903], [0.099, 5.958, 22.507], [0.758, 2.822, 19.59], [0.134, 0.708, 24.46], [7.866, 9.46, 22.704], [2.178, 4.051, 15.559], [1.809, 4.554, 17.367], [7.488, 4.279, 13.256], [5.594, 5.955, 14.436], [8.001, 0.43, 16.767], [3.758, 1.117, 16.502], [6.861, 8.324, 16.855], [6.279, 2.395, 14.331], [0.567, 0.041, 17.057], [6.608, 7.36, 20.746], [4.265, 5.651, 12.086], [6.897, 8.337, 14.241], [1.274, 6.717, 13.274], [2.347, 6.983, 18.187], [8.092, 2.404, 16.901], [2.792, 4.103, 20.859], [2.603, 1.669, 12.094], [9.168, 4.211, 19.929], [1.859, 2.46, 14.446], [8.362, 2.528, 14.902], [4.685, 7.15, 16.974], [6.392, 2.978, 16.216], [1.426, 7.734, 16.256], [3.932, 8.256, 14.504], [5.442, 7.616, 15.323], [10.472, 10.111, 12.833]]}, "structure_after_r2SCAN": {"cell_angstrom": [10.5, 10.5, 30.0], "elements": "Si O Si O O Si Si O Si O O O O Si O Si O O O O Si O Si O O Si Si Si O O O O Si O O Si O O O Si O O O Si O Si O O O O O O O Si Si O O O O O O O Si Si Si O Si O O Si O O Hf Hf Hf Hf Hf O O O Hf Hf O Hf Hf O O O O O O Hf O O O O O O Hf Hf O Hf O O O O O O Hf O O O Hf O Hf O Hf Hf O O O O O Hf O Hf O O O O O Hf Hf O Hf Hf O O O O O O O O Nb O O O O Nb O Nb La O O O O La Nb O O O O O O O O O Nb Nb", "tags": "11110010100100000000010111100001010100101010001010110011000111111111001122212222211122112112121211111212111212122212112122121212122112212111212211111111111111111111111111", "positions_angstrom": [[6.913, 4.774, 9.29], [3.144, 4.907, 14.476], [1.426, 2.209, 12.848], [4.905, 0.14, 11.261], [0.617, 8.298, 5.97], [5.634, 7.336, 8.651], [8.045, 4.914, 12.027], [6.863, 6.361, 9.101], [7.594, 8.949, 17.504], [8.092, 10.269, 8.047], [0.619, 5.64, 6.106], [4.788, 7.277, 10.068], [3.835, 1.949, 5.48], [0.667, 4.243, 6.936], [4.625, 6.351, 7.825], [8.202, 0.136, 6.452], [4.425, 3.103, 7.722], [7.179, 9.641, 5.64], [0.771, 4.534, 8.535], [8.822, 2.155, 8.681], [4.677, 1.736, 8.56], [5.407, 4.558, 9.912], [8.435, 2.931, 7.314], [0.071, 1.31, 12.715], [7.449, 6.411, 12.092], [4.349, 5.711, 10.456], [4.452, 4.802, 13.494], [1.352, 7.004, 6.566], [7.817, 1.752, 6.329], [5.42, 7.312, 5.479], [9.778, 3.491, 6.614], [10.371, 9.952, 10.596], [3.579, 0.453, 6.123], [0.033, 9.41, 14.595], [2.006, 3.444, 6.504], [3.478, 0.77, 10.906], [9.753, 10.49, 5.972], [1.272, 7.04, 8.2], [2.556, 10.178, 10.033], [5.799, 8.831, 6.045], [6.638, 8.85, 11.6], [2.869, 7.014, 6.018], [1.347, 3.763, 12.28], [7.788, 0.97, 9.095], [6.238, 1.427, 8.884], [0.658, 9.84, 6.468], [7.955, 4.391, 10.48], [2.009, 0.063, 5.913], [0.63, 5.938, 10.737], [0.725, 9.852, 8.077], [4.877, 3.258, 13.328], [8.602, 3.843, 16.802], [3.978, 0.544, 7.701], [3.627, 3.347, 6.326], [0.681, 5.294, 12.268], [7.689, 0.476, 10.607], [5.976, 8.555, 7.638], [4.214, 4.76, 5.727], [7.401, 4.099, 7.837], [9.595, 4.951, 12.594], [8.595, 5.897, 15.198], [3.801, 1.958, 9.875], [7.503, 7.946, 12.633], [1.41, 5.79, 9.334], [6.493, -0.051, 11.61], [9.004, 8.547, 12.55], [1.05, 9.954, 9.619], [1.515, 9.102, 12.557], [4.566, 9.791, 5.562], [4.319, 6.324, 6.222], [2.458, 9.862, 15.491], [2.928, 5.461, 9.728], [6.294, 3.5, 22.776], [8.881, 1.747, 23.875], [3.631, 8.749, 23.868], [7.865, 5.292, 20.317], [8.883, 8.746, 23.872], [7.734, 0.0, 24.3], [4.885, 5.248, 22.292], [2.163, 5.249, 22.488], [1.047, 3.5, 22.779], [5.518, 7.01, 18.744], [6.415, 3.667, 20.704], [8.348, 1.53, 20.387], [8.88, 5.246, 23.874], [4.925, 3.502, 24.251], [3.797, -0.032, 20.059], [7.287, 1.656, 18.565], [-0.326, 7.002, 24.241], [1.207, 7.292, 20.692], [10.185, 5.596, 18.187], [1.047, 7.0, 22.771], [4.242, 5.361, 18.925], [7.733, 3.5, 24.303], [9.048, 8.259, 17.922], [-0.326, 3.495, 24.249], [6.859, 0.76, 12.94], [4.92, 0.008, 17.208], [1.858, 8.024, 14.386], [10.262, 3.512, 18.179], [3.779, 7.87, 19.186], [6.296, 6.995, 22.773], [8.896, 6.953, 20.394], [2.16, 1.752, 22.491], [1.329, -0.052, 20.712], [9.857, 1.732, 17.083], [6.498, 9.042, 18.694], [-0.364, 1.742, 22.293], [2.368, 1.588, 19.797], [7.415, 5.246, 22.481], [2.304, 0.846, 17.741], [4.882, 1.758, 22.292], [6.298, -0.0, 22.773], [2.16, 8.75, 22.48], [5.461, 0.533, 19.132], [4.923, 0.001, 24.24], [8.618, 6.211, 17.124], [2.594, 8.867, 20.373], [7.734, 6.992, 24.3], [6.659, 0.387, 20.703], [7.41, 1.751, 22.486], [2.484, 7.003, 24.298], [1.154, 8.729, 18.762], [3.631, 1.751, 23.878], [7.19, 5.674, 18.409], [1.045, -0.001, 22.774], [3.548, 2.636, 16.193], [2.484, -0.002, 24.299], [4.391, 2.282, 19.194], [-0.367, 8.751, 22.287], [4.925, 7.0, 24.244], [4.426, 4.003, 20.256], [8.915, 4.038, 14.689], [2.483, 3.503, 24.308], [3.632, 5.25, 23.877], [9.998, 8.506, 20.103], [4.883, 8.745, 22.285], [0.336, 3.949, 14.899], [9.211, -0.129, 19.888], [4.831, 0.823, 14.608], [-0.36, 5.245, 22.294], [0.556, 2.214, 19.39], [-0.326, -0.005, 24.247], [7.407, 8.747, 22.491], [2.148, 3.675, 15.513], [1.609, 4.088, 17.287], [7.47, 3.891, 13.133], [5.592, 5.598, 14.342], [7.948, -0.201, 16.678], [3.544, 0.696, 16.225], [7.01, 7.692, 16.628], [6.114, 2.042, 14.188], [0.421, -0.527, 16.95], [6.23, 6.639, 20.6], [4.195, 5.519, 12.058], [6.808, 8.123, 14.072], [1.251, 6.399, 13.265], [2.07, 6.46, 18.086], [7.969, 1.786, 16.733], [2.569, 3.443, 20.653], [2.579, 1.408, 12.03], [8.9, 3.547, 19.792], [1.95, 2.084, 14.379], [8.237, 2.01, 14.784], [4.614, 6.893, 16.791], [6.262, 2.51, 16.04], [1.304, 7.421, 16.15], [3.898, 7.862, 14.311], [5.415, 7.281, 15.154], [10.393, 9.85, 12.795]]}, "run_times": ["melt and quench of 2 cells with the learned potential PET-MAD, 64 runs (170 atoms): 2,543 to 5,488 s each on 4 vCPUs (AMD EPYC, Intel Xeon).", "r²SCAN relaxation, 128 runs (170 atoms): 110 to 845 s each on 16 vCPUs (AMD EPYC, Intel Xeon).", "HSE06 single point, 4 runs (170 atoms): 463 to 545 s each on 16 vCPUs (AMD EPYC)."]}